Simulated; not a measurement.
{"formula": "ScGaTe3", "space_group": "Pnma", "property": "refractive index and optical absorption", "method": {"name": "r²SCAN+rVV10 by independent particles, moved to HSE06's gap, without excitons, local fields, phonons or spin–orbit coupling", "program": "dft", "known_error": "In our tests on 54 crystals with direct gaps over 1.2 eV, it missed the refractive index measured below the gap by 3% on average, while Abbe numbers were about a quarter too high, and absorption near the edge was often only half the measured."}, "notes": ["If p, d or f levels of Te form a band edge, spin–orbit coupling mixes them, which can brighten a weak or forbidden transition, though not one that parity forbids, and can shrink the spread between polarisations.", "The onsets share the error of HSE06's gap. In our tests on 150 semiconductors to which it gave 1 to 4 eV, HSE06 missed the measured gap by 0.3 eV on average, and was up to about 1 eV too narrow in ionic ones.", "The remaining notes are on the crystal's structure and ground state.", "Without spin–orbit coupling, a narrow gap in r²SCAN+rVV10 of a compound of Sb, Te, Hg or Tl can be too wide as well as too narrow.", "With spin–orbit coupling a gap in r²SCAN+rVV10 is usually too narrow, so it needn't be nearer the real one than the gap without."], "caution": "Some of these results are doubtful; see the notes after them.", "structure": {"cell": {"a": 11.172, "b": 4.126, "c": 13.683}, "sites": [["Sc", "4c", 0.1053, 0.25, 0.1196], ["Ga", "4c", 0.2724, 0.25, 0.7938], ["Te", "4c", 0.0811, 0.25, 0.9031], ["Te", "4c", 0.0866, 0.25, 0.3337], ["Te", "4c", 0.2138, 0.25, 0.6093]], "relaxed_in": "r²SCAN+rVV10", "starting_structure": "a guess, made by putting other elements into another crystal's structure, and relaxing or resizing it with learned potentials"}, "values": {"refractive_index_at_long_wavelengths": 3.02, "electronic_permittivity": 9.13, "refractive_index_at_589_nm": 3.56, "refractive_index_at_589_nm_by_polarisation": {"along a": 3.61, "along b": 3.54, "along c": 3.58}, "birefringence_at_long_wavelengths": 0.114, "birefringence_at_589_nm": 0.075, "abbe_number": null, "onset_of_direct_absorption_at_1_per_μm_eV": 1.63, "onset_above_band_gap_eV": 0.33, "onset_of_direct_absorption_at_10_per_μm_eV": 2.03, "direct_absorption_at_589_nm_per_μm": 12, "efficiency_of_an_ideal_solar_cell_0.5_μm_thick_by_direct_absorption_percent": 23.9}, "ground_state": {"method": "r²SCAN+rVV10", "program": "dft", "energy_above_hull_meV_per_atom": 0, "magnetic_order": "none"}, "notes_on_the_results": {"notes": ["Every transition is moved up by 0.42 eV, which makes the least direct gap 1.31 eV, as in HSE06. That is also its band gap.", "The transition across r²SCAN+rVV10's least direct gap, at Γ, is forbidden or nearly so: its Kane energy 2|p|²/m is under 0.01 eV. The first transition at that point whose mean Kane energy is 1 eV or more lies 0.51 eV higher.", "Direct absorption that is under 1 per μm, but can still matter in a thick piece, begins at the least direct gap of 1.31 eV.", "Some polarisation reaches 1 per μm at 1.58 eV, and at 1.70 eV all of them do, a spread of 0.12 eV. By axis, it is first reached at 1.70 eV along a, 1.58 eV along b and 1.63 eV along c.", "Up to 8 eV, the mean ε₂, smoothed by 0.1 eV, has peaks of 9.2 at 2.8 eV and 12 at 4.1 eV.", "Light of 589 nm lies above the direct gap, so the index there is the real part of a complex one, which we haven't tested and which can change fast with the wavelength. The mean index rises by 0.1997 from 656 to 486 nm, for an Abbe number of 12.8, which doesn't count, since the crystal absorbs at or near those wavelengths.", "Sunlight (AM1.5G) offers 35.7 mA/cm² above the band gap of 1.31 eV, of which a film 500 nm thick on a mirror, with no reflection at its front, absorbs 25.9. With only the radiative loss of a perfect absorber with that gap, a film's efficiency would be 23.9%.", "Spin–orbit coupling, which is left out, narrows the least direct gap by 0.27 eV, and may move the onsets by as much.", "The remaining notes are on the crystal's structure and ground state.", "The ground state's band edges weren't searched for again with spin–orbit coupling, so its gap with that may be too wide."]}, "run_times": {"this_property": ["HSE06 single point with band energies (20 atoms, 24 k-points, bands at 4 k-points): 35 s on 32 vCPUs (AMD EPYC).", "r²SCAN+rVV10 single point with independent-particle optics (20 atoms, 60 k-points, 30-point k-mesh for the optics, 274 bands, k·p interpolation between the k-points): 53 s on 16 vCPUs (AMD EPYC).", "r²SCAN+rVV10 single point with independent-particle optics (20 atoms, 60 k-points, 1 k-point for the optics, 53 empty bands): 29 s on 16 vCPUs (AMD EPYC).", "Together these used 41 vCPU-minutes."]}}